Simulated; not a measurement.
{"formula": "AgGaTe2", "space_group": "I-42d", "property": "relaxed structure and ground state", "method": {"name": "PBE+D3", "program": "dft", "in_general": "The crystal is relaxed with density functional theory in a plane-wave PAW code, using PBE+D3, with spin. That is PBE, a GGA functional, with the D3(BJ) correction for dispersion forces. DFT starts from a learned potential's guess (PET-MAD or PET-OMat) where that lies near the starting structure, and from the starting structure too where the guess goes far. A few collinear magnetic orders are tried wherever a moment survives, and the relaxation keeps the starting symmetry unless such an order lowers it. All this is at 0 K, for perfectly ordered crystals, without zero-point energy, spin–orbit coupling or a Hubbard U.", "caveats": ["Spin–orbit coupling, which is left out, may narrow or close this gap. In our tests on 257 tellurides, pooled over methods from PBE and r²SCAN to hybrids and G₀W₀, it took 0.2 eV off the gap in the median, and up to 0.6."]}, "values": {"volume_Å3_per_atom": 30.19, "density_g_per_cm3": 5.95, "formation_energy_eV_per_atom": -0.198, "band_gap_eV": 0.33, "least_direct_gap_eV": 0.33, "magnetic_order": "none"}, "structure": {"cell": {"a": 6.316, "c": 12.108}, "sites": [["Ag", "4a", 0, 0, 0], ["Ga", "4b", 0, 0, 0.5], ["Te", "8d", 0.2656, 0.25, 0.125]], "relaxed_in": "PBE+D3", "starting_structure": "a measured one from the Crystallography Open Database", "before_relaxation": {"space_group": "I-42d", "cell": {"a": 6.288, "c": 11.94}, "sites": [["Ag", "4a", 0, 0, 0], ["Ga", "4b", 0, 0, 0.5], ["Te", "8d", 0.26, 0.25, 0.125]]}}, "measured": ["Measured at an unlisted temperature: a = 6.288 Å and c = 11.940 Å (Hahn et al., Zeitschrift für anorganische und allgemeine Chemie, 1953; COD 1509354). The relaxed volume is 2.3% larger. In the measured cell, the relaxed fractional coordinates put every atom within 0.04 Å of its measured place."], "notes_on_the_results": {"notes": ["Relaxed AgGaTe₂: space group I-42d, 8 atoms in the primitive cell, 30.19 Å³ per atom, 5.95 g/cm³", "Neighbours: Ag has 4 Te at 2.76 Å [AgTe₄ tetrahedron]. Ga has 4 Te at 2.64 Å [GaTe₄ tetrahedron]. Te has 2 Ga at 2.64 Å and 2 Ag at 2.76 Å.", "Formation energy: −0.198 eV per atom, from fcc Ag (space group Fm-3m), α-Ga (space group Cmce) and trigonal Te (space group P3_121).", "Magnetism: no moments survive from a start with parallel spins.", "Band gap (PBE+D3): 0.33 eV, direct, at Γ. Spin–orbit coupling, which is left out, may narrow or close this gap. In our tests on 257 tellurides, pooled over methods from PBE and r²SCAN to hybrids and G₀W₀, it took 0.2 eV off the gap in the median, and up to 0.6."]}, "run_times": {"this_calculation": ["PBE+D3 single point, 5 runs (8 atoms): from 5 s (147 k-points) to 17 s (6×6×6 k-mesh) on 4 vCPUs (AMD EPYC), summing to 56 s.", "PBE+D3 relaxation (8 atoms, 75 k-points, 7 steps): 21 s on 4 vCPUs (AMD EPYC).", "PBE+D3 single point with band energies, 3 runs (8 atoms, 5×5×5 k-mesh): from 16 s (bands at 3 k-points) to 46 s (bands at 61 k-points) on 4 vCPUs (AMD EPYC), summing to 78 s.", "s-dftd3, D3 dispersion energies at several volumes (8 atoms): 1 s on 4 vCPUs (AMD EPYC).", "Together these used 10 vCPU-minutes."]}}